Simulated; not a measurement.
{"formula": "Zn4MnO5", "space_group": "Cm", "property": "refractive index and optical absorption", "method": {"name": "r²SCAN+U by independent particles, moved to HSE06's gap, without excitons, local fields, phonons or spin–orbit coupling", "program": "dft", "known_error": "We have no test on magnets, and in our tests on 54 other crystals with direct gaps over 1.2 eV, it missed the refractive index measured below the gap by 3% on average."}, "notes": ["The onsets share the error of HSE06's gap. In our tests on eight chalcogenides of divalent manganese, HSE06 missed the measured gap by 0.3 eV on average, and was about 1 eV too narrow in the one oxide.", "The remaining notes are on the crystal's structure and ground state.", "In our tests on oxides of divalent Mn or Ni, the gap in r²SCAN with a U was mostly too narrow, by up to 1.8 eV.", "r²SCAN+U can choose the wrong magnetic order, or give one to a crystal that really has none."], "caution": "Some of these results are doubtful; see the notes after them.", "values": {"refractive_index_at_long_wavelengths": 1.98, "electronic_permittivity": 3.91, "refractive_index_at_589_nm": 2.18, "refractive_index_at_589_nm_by_polarisation": {"at 36° from a": 2.13, "at 42° from b": 2.18, "at 38° from c": 2.22}, "birefringence_at_long_wavelengths": 0.013, "birefringence_at_589_nm": 0.085, "abbe_number": null, "onset_of_direct_absorption_at_1_per_μm_eV": 2.0, "onset_above_band_gap_eV": 0.08, "onset_of_direct_absorption_at_10_per_μm_eV": 3.54, "direct_absorption_at_589_nm_per_μm": 2.9, "efficiency_of_an_ideal_solar_cell_0.5_μm_thick_by_direct_absorption_percent": 22.3}, "structure": {"cell": {"a": 11.95, "b": 3.251, "c": 12.494, "beta": 93.35}, "sites": [["Zn", "2a", 0, 0, 0], ["Zn", "2a", 0.0651, 0, 0.3638], ["Zn", "2a", 0.2, 0, 0.5996], ["Zn", "2a", 0.3991, 0, 0.2001], ["Zn", "2a", 0.596, 0, 0.7975], ["Zn", "2a", 0.6638, 0, 0.1672], ["Zn", "2a", 0.7949, 0, 0.3957], ["Zn", "2a", 0.8639, 0, 0.766], ["Mn", "2a", 0.2653, 0, 0.9664], ["Mn", "2a", 0.4647, 0, 0.5628], ["O", "2a", 0.0153, 0, 0.8423], ["O", "2a", 0.1477, 0, 0.0792], ["O", "2a", 0.2153, 0, 0.4419], ["O", "2a", 0.3487, 0, 0.6773], ["O", "2a", 0.4217, 0, 0.0446], ["O", "2a", 0.5502, 0, 0.2752], ["O", "2a", 0.6203, 0, 0.6425], ["O", "2a", 0.7472, 0, 0.8698], ["O", "2a", 0.8162, 0, 0.2401], ["O", "2a", 0.9469, 0, 0.4662]], "relaxed_in": "r²SCAN+U (U = 1.7 eV on Mn)", "starting_structure": "a calculated one from the Materials Project"}, "ground_state": {"method": "r²SCAN+U", "program": "dft", "energy_above_hull_meV_per_atom": 9, "magnetic_order": "antiferromagnetic"}, "notes_on_the_results": {"notes": ["Every transition is moved up by 1.03 eV, which makes the least direct gap 1.91 eV, as in HSE06. That is also its band gap.", "The transition across r²SCAN+U's least direct gap is weak: its Kane energy 2|p|²/m is 0.52 eV, as a mean over polarisations. The first transition at that point whose mean Kane energy is 1 eV or more lies 0.11 eV higher.", "Some polarisation reaches 1 per μm at 1.93 eV, and at 2.06 eV all of them do, a spread of 0.13 eV. The first polarisation lies at 25° from a and the last at 28° from b, 88° apart.", "Up to 9 eV, the mean ε₂, smoothed by 0.1 eV, has a peak of 2.1 at 6.6 eV.", "Light of 589 nm lies above the direct gap, so the index there is the real part of a complex one, which we haven't tested and which can change fast with the wavelength. The mean index doesn't rise from 656 nm to 486, where it is 2.13 and 2.08, so it has no Abbe number.", "Sunlight (AM1.5G) offers 16.6 mA/cm² above the band gap of 1.91 eV, of which a film 500 nm thick on a mirror, with no reflection at its front, absorbs 15.0. With only the radiative loss of a perfect absorber with that gap, a film's efficiency would be 22.3%. That is as uncertain as the absorption near the edge.", "The shift exceeds the gap that it corrects, so the strength of the absorption near the edge is uncertain. Where that absorption is strong, the index is uncertain too, even at long wavelengths. In a magnet one shift for all transitions is crude, and those within an ion's own shell, which colour many such crystals, are missing.", "The remaining notes are on the crystal's structure and ground state.", "The crystal's relaxation began in space group P1 with 20 atoms in the primitive cell, and ended within 0.03 Å of the higher symmetry of space group Cm."]}, "run_times": {"this_property": ["HSE06 single point with band energies (40 atoms, 18 k-points, bands at 6 k-points, spin-polarised): 96 s on 32 vCPUs (AMD EPYC).", "r²SCAN+U single point with independent-particle optics (40 atoms, 96 k-points, 24-point k-mesh for the optics, 315 bands, k·p interpolation between the k-points, spin-polarised): 3.8 min on 16 vCPUs (AMD EPYC).", "r²SCAN+U single point with independent-particle optics (40 atoms, 96 k-points, 1 k-point for the optics, 70 empty bands, spin-polarised): 3.4 min on 16 vCPUs (AMD EPYC).", "Together these used 2.8 vCPU-hours."]}}